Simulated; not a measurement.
{"formula": "ScRh", "space_group": "Pm-3m", "property": "relaxed structure and ground state", "method": {"name": "r²SCAN+D3", "program": "dft", "in_general": "The crystal is relaxed with density functional theory in a plane-wave PAW code, using r²SCAN+D3, with spin. That is r²SCAN, a meta-GGA functional, with the D3(BJ) correction for dispersion forces. DFT starts from a learned potential's guess (PET-MAD or PET-OMat) where that lies near the starting structure, and from the starting structure too where the guess goes far. A few collinear magnetic orders are tried wherever a moment survives, and the relaxation keeps the starting symmetry unless such an order lowers it. All this is at 0 K, for perfectly ordered crystals, without zero-point energy, spin–orbit coupling or a Hubbard U. D3 adds an attraction between pairs of atoms, whose strength goes by their elements and their numbers of neighbours. It is used with Becke–Johnson damping and without its three-body term. D4 has one, but its pair terms differ too, since they depend on charges and have other fitted numbers. In the binding between layers, chains or molecules, that difference outweighed the triples in about half of 38 crystals that we compared. For some elements the pairs' strength can change abruptly with the number of neighbours, which put steps of up to 75 meV per atom in the energies of their measured crystals as we scaled the cells. Such steps turned up with Cr, Mn, Fe, Co, Ni, Ge, Mo, Tc, Ru, Pd, In, Sn, W, Re, Tl and Pb, though seldom with some of them."}, "values": {"volume_Å3_per_atom": 16.26, "density_g_per_cm3": 7.55, "formation_energy_eV_per_atom": -1.095, "band_gap_eV": 0.0, "magnetic_order": "none"}, "structure": {"cell": {"a": 3.192}, "sites": [["Sc", "1a", 0, 0, 0], ["Rh", "1b", 0.5, 0.5, 0.5]], "relaxed_in": "r²SCAN+D3", "starting_structure": "a measured one from the Crystallography Open Database", "before_relaxation": {"space_group": "Pm-3m", "cell": {"a": 3.204}, "sites": [["Sc", "1a", 0, 0, 0], ["Rh", "1b", 0.5, 0.5, 0.5]]}}, "measured": ["Measured at an unlisted temperature: a = 3.204 Å (Dwight et al., Acta Crystallographica 18, 835, 1965; COD 2310892). The relaxed volume is 1.1% smaller."], "notes_on_the_results": {"notes": ["Relaxed ScRh: space group Pm-3m, 2 atoms in the primitive cell, 16.26 Å³ per atom, 7.55 g/cm³", "Neighbours: Sc has 8 Rh at 2.76 Å and 6 Sc at 3.19 Å. Rh has 8 Sc at 2.76 Å and 6 Rh at 3.19 Å.", "Formation energy: −1.095 eV per atom, from hcp Sc (space group P6_3/mmc, ferromagnetic in r²SCAN+D3, unlike the real metal; the moments lower it by about 40 meV per atom) and fcc Rh (space group Fm-3m).", "Magnetism: no moments. No lower state came from starting with parallel spins.", "Band gap (r²SCAN+D3): none, so it is a metal. Its electrons could fill whole bands, but these overlap the next by at least 1.19 eV. The density of states at the Fermi level, averaged over about 0.1 eV, is 0.27 per eV per atom."]}, "run_times": {"this_calculation": ["r²SCAN+D3 single point, 4 runs (2 atoms): from 4 s (256 k-points, spin-polarised) to 6 s (13×13×13 k-mesh, light settings) on 4 vCPUs (Intel Xeon), summing to 20 s.", "r²SCAN+D3 relaxation, 2 runs (2 atoms): 12 s (2,916 k-points, 5 steps) and 13 s (6,912 k-points, 3 steps) on 4 vCPUs (Intel Xeon).", "r²SCAN+D3 single point with band energies (2 atoms, 1,372 k-points, bands at 231 k-points): 5 s on 4 vCPUs (Intel Xeon).", "s-dftd3, D3 dispersion energies at several volumes (2 atoms): 1 s on 4 vCPUs (AMD EPYC).", "Together these used 3.4 vCPU-minutes."]}}